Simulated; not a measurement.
{"step": "Rh(CH2CHCH2)(CH2CHCH)* → Rh(CH2CHCH2)* + CH2CHCH*", "face": "Rh(100)", "about": "Part of a network of reactions for the thermal atomic layer deposition of Rh on itself. The slab was cut from the crystal at rev-vdW-DF2's lattice (a = 3.811 Å), and is 7.6 Å thick, with its lowest 60% of atoms held. In rev-vdW-DF2 its surface energy is 14% above that of the lowest face that was tried, (111). In rev-vdW-DF2's tests of this slab with Cl, CO and an adatom, a finer k-mesh than the energies' moved an energy of adsorption by up to 0.01 eV (0.6%), a wider cell (where the site was the same) by 0.007 eV (0.4%), and more held layers by 0.02 eV (1.1%), where the percentages are of those energies' mean size.", "method": "Plane-wave PAW DFT in our DFT code. rev-vdW-DF2 made the structures and vibrations, from starts that learned potentials proposed, and r²SCAN+rVV10, optB88-vdW and RPBE are single points on those structures. optB88-vdW is close kin to rev-vdW-DF2, so their agreement shows little, and RPBE has no dispersion, so it binds large fragments too weakly. A star marks what is adsorbed. Each fragment is alone in its cell on a clean face, where a film that grows is crowded and rough. Energies are electronic, with no zero-point energy unless they say so. The slab is Rh80, with its lowest 48 atoms held, in a cell of 1.16 nm² by 25 Å, with a dipole correction. Its k-mesh is 2×2 shifted for structures and 3×3 for energies, which are extrapolated from a Gaussian smearing of 0.2 eV. Each energy had a search for lower electronic states. rev-vdW-DF2's also tested for a magnet, and the other methods have spin only where it found one. Wavenumbers are with the slab held still, so by the reduced mass the stretch of a bond to one of its atoms is too low, by up to about half where that atom is much the lighter. Reactants and products are each at their lowest found, and apart, from runs that aren't among those timed here. Atoms count as bonded within 1.22 times the sum of their covalent radii plus 0.1 Å, and hollows of different stacking aren't told apart.", "search": "The learned potential PET-MAD began 32 scans, and refined the lowest, which it also tried at 24 other places. Another learned potential climbed from 32 copies of the lowest tops. DFT tried 2 of the lowest paths, and a lower one may exist. Moves between sites and conformers are taken to be faster than the step. One calculator jumped between all these structures, which is the likely cause of any warning on its trajectory's energy.", "known_errors": ["Against 15 barriers of small molecules on Ru, Rh, Ir and NiAl, derived from measurements (three are those of functionals that match molecular beams, one of them RPBE), the mean absolute error was 0.41 eV (46% of the mean size) in rev-vdW-DF2, 0.50 (55%) in r²SCAN+rVV10, 0.35 (39%) in optB88-vdW and 0.16 (18%) in RPBE. On average rev-vdW-DF2 put the 7 from the gas 0.56 eV (77%) too low, the 5 splittings on the surface 0.29 eV (31%) too low and the 3 recombinations 0.28 eV (22%) too high. In rev-vdW-DF2, 29 differences between them of over 0.2 eV (0.87 on average) were 58% off, and 86% had the right sign. So rev-vdW-DF2 missed our pass mark (0.2 eV and 25%, with differences under 50% off and 85% right in sign). RPBE met it. Trends between faces are barely tested. No measured case had a halogen, a precursor or a large ligand, or was on Mo or a silicide.", "In all 26 whole reactions that were checked against tabulated enthalpies (of metal halides, carbonyls and RuO₄), all four methods put the way from the gaseous precursor to the film too far uphill, by a mean 1.6 to 1.9 eV a molecule (47% to 57% of the mean size). Their spread doesn't show this error, and how it's shared among the steps is unknown.", "A random 162 steps were searched again on PET-MAD alone, about three times as hard and from another seed. In rev-vdW-DF2 its top was over 0.1 eV lower (about 14% of a typical barrier) in 24, and that much higher in 11. Only 10 of the lower ones were converged saddles that lead to the products, and those were at most 0.5 eV lower.", "As a test of the program alone, VASP made r²SCAN+rVV10 single points on the same structures for 1099 steps of smaller fragments without spin. Its barriers differed from our DFT code's by a mean 0.004 eV (0.6% of their mean size), and by at most 0.03."], "outcome": "The top is a saddle that was converged on DFT's forces, with a negative curvature along its mode. DFT relaxations from its two sides gave the structures before and after it. Those could stop at 0.05 eV/Å, so either may be a shelf and no true minimum.", "top_above_the_reactants_eV": {"rev-vdW-DF2": 0.22, "r²SCAN+rVV10": 0.24, "optB88-vdW": 0.2, "RPBE": 0.09, "range": "0.15 eV, 80% of their mean size (0.04 eV without RPBE)"}, "reaction_energy_eV": {"rev-vdW-DF2": 0.01, "r²SCAN+rVV10": -0.03, "optB88-vdW": 0.03, "RPBE": -0.03, "range": "0.06 eV, of values near zero (0.06 eV without RPBE)", "signs": "too near zero to tell"}, "rates": {"about": "By transition-state theory, at kT/h over the highest in free energy of the top and the two sides, with no tunnelling, diffusion or count of equivalent paths. Where two fragments meet, a constant is per site, and is to be multiplied by both coverages. The adsorbate's atoms vibrate harmonically on a rigid slab, with imaginary modes and those under 50 cm⁻¹ raised to that, which understates the entropy of what is loosely bound.", "°C": [200, 300, 400], "forward": {"rev-vdW-DF2_zero_point_change_to_the_top_eV": 0.03, "rev-vdW-DF2_prefactor_over_the_top_at_300_°C_per_s": "7.7e+12", "log10_rate_constant_per_s": {"rev-vdW-DF2": [10.2, 10.6, 11.0], "r²SCAN+rVV10": [10.0, 10.5, 10.9], "optB88-vdW": [10.4, 10.8, 11.1], "RPBE": [11.6, 11.8, 12.0], "range": [1.6, 1.3, 1.1], "range_without_RPBE": [0.4, 0.3, 0.2]}}, "backward": {"rev-vdW-DF2_zero_point_change_to_the_top_eV": 0.03, "rev-vdW-DF2_prefactor_over_the_top_at_300_°C_per_s": "9.3e+12", "log10_rate_constant_per_s": {"rev-vdW-DF2": [10.4, 10.8, 11.2], "r²SCAN+rVV10": [9.7, 10.3, 10.7], "optB88-vdW": [10.8, 11.2, 11.5], "RPBE": [11.4, 11.7, 11.9], "range": [1.7, 1.4, 1.2], "range_without_RPBE": [1.1, 0.9, 0.8]}}}, "in_rev-vdW-DF2": {"apart": {"Rh(CH2CHCH2)(CH2CHCH)*": "Rh to 4 Rh; C to 1 Rh (×5)", "Rh(CH2CHCH2)*": "Rh to 4 Rh; C to 1 Rh (×2)", "CH2CHCH*": "C to 2 Rh (×2); C to 1 Rh; H to 1 Rh"}, "along_the_path": {"before": {"eV_against_the_top_on_the_structures_mesh": -0.19, "parting_Rh1–C10_Å": 2.05, "bonded": "Rh to 4 Rh; C to 1 Rh (×4)"}, "top": {"eV_against_the_top_on_the_structures_mesh": 0.0, "parting_Rh1–C10_Å": 2.51, "bonded": "Rh to 4 Rh; C to 1 Rh (×3); C to 2 Rh"}, "after": {"eV_against_the_top_on_the_structures_mesh": -0.08, "parting_Rh1–C10_Å": 3.07, "bonded": "Rh to 4 Rh; C to 2 Rh (×2); H to 1 Rh; C to 1 Rh (×2)"}}, "at_the_top": {"bonds_to_the_slab_Å": {"Rh1–Rh(s)": [2.52, 2.53, 2.65, 2.66], "C2–Rh(s)": [2.12], "C10–Rh(s)": [2.04, 2.32], "C12–Rh(s)": [2.25], "C14–Rh(s)": [2.09]}, "own_bonds_Å": {"Rh1–C5": 2.16, "C2–C5": 1.47, "Rh1–C7": 2.12, "C5–C7": 1.42, "Rh1–C10": 2.51, "C10–C12": 1.43, "C12–C14": 1.46}, "bader_charge_e": -0.33, "bader_charges_e": {"Rh1": 0.17, "C2": -0.11, "C5": -0.07, "C7": -0.12, "C10": -0.28, "C12": -0.07, "C14": -0.11}, "work_function_eV": {"clean": 5.37, "with_it": 4.49}, "d_band_centre_of_the_bonded_atoms_when_clean_eV": -1.7, "largest_move_of_a_slab_atom_Å": 0.2, "wavenumbers_cm-1": "128i 53 83 104 109 136 151 163 178 323 370 392 413 419 455 467 507 634 643 682 743 837 871 889 923 925 953 954 996 1024 1152 1160 1195 1199 1324 1341 1384 1385 1453 2747 2924 2953 2960 2973 3003 3009 3013 3087", "structure_Å": "Rh1 0.00 0.00 1.76; C2 1.68 2.39 2.13; H3 1.62 3.50 2.11; H4 2.68 2.07 2.44; C5 0.57 1.77 2.87; H6 -0.34 2.37 2.96; C7 0.69 0.61 3.67; H8 1.68 0.15 3.83; H9 -0.05 0.40 4.45; C10 -1.17 -2.22 1.78; H11 -2.10 -2.12 2.36; C12 -0.37 -3.35 2.13; H13 -0.86 -4.09 2.79; C14 1.08 -3.46 2.06; H15 1.63 -2.53 2.28; H16 1.50 -4.32 2.59; Rh(s) -1.40 -1.18 0.04; Rh(s) -1.34 1.50 0.04; Rh(s) 1.43 -1.15 0.01; Rh(s) 1.44 1.58 0.18; Rh(s) -1.31 -3.86 0.15; Rh(s) 1.40 -3.85 0.03"}}, "run_times": ["a search for a fragment's poses with the learned potential PET-MAD (96 atoms): 1,206 s on 16 vCPUs (AMD EPYC).", "a search for a step's saddles with the learned potential PET-MAD (96 atoms): 790 s on 16 vCPUs (Intel Xeon).", "rev-vdW-DF2 search for a saddle and its ends in our DFT code, with the learned potential PET-MAD choosing the steps (96 atoms): 1,572 s on 16 vCPUs (Intel Xeon).", "rev-vdW-DF2 relaxation of a slab in our DFT code (80 atoms): 67 s on 16 vCPUs (Intel Xeon).", "rev-vdW-DF2 single point on a slab in our DFT code, with a search for lower electronic states, 3 runs (80 to 96 atoms): 36 to 697 s each on 16 vCPUs (AMD EPYC, Intel Xeon).", "r²SCAN+rVV10 single point on a slab in our DFT code, with a search for lower electronic states, 2 runs (80 to 96 atoms): 157 to 849 s each on 16 vCPUs (AMD EPYC, Intel Xeon).", "optB88-vdW single point on a slab in our DFT code, with a search for lower electronic states, 2 runs (80 to 96 atoms): 87 to 129 s each on 16 vCPUs (AMD EPYC, Intel Xeon).", "RPBE single point on a slab in our DFT code, with a search for lower electronic states, 2 runs (80 to 96 atoms): 111 to 153 s each on 16 vCPUs (Intel Xeon).", "searches for saddles and their ends with a learned potential, and not DFT (96 atoms): 20 s on one shared H100.", "rev-vdW-DF2 force constants of an adsorbate by finite differences in our DFT code, 3 runs (96 atoms): 797 to 2,822 s each on 16 vCPUs (AMD EPYC, Intel Xeon)."]}